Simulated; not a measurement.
{"formula": "NiPt", "space_group": "P-6m2", "property": "orbital make-up of the electronic states", "method": {"name": "r²SCAN, with Löwdin's projections of the states", "program": "our DFT code", "known_error": "In our tests on 61 crystals, our DFT code and VASP agreed within 0.05 eV on a centre and 1 point on a share nine times in ten, but another choice of orbitals often changes a share by 10 to 60% of itself, and typically moves a centre by 0.1 eV, or by 0.3 for an early metal's d and 0.7 for a metal's p."}, "notes": ["Our DFT code projects the states on free atoms' orbitals, made orthogonal by Löwdin's method, and our own script averages over energy, so counts and shares are approximate.", "A shell's centre is the mean energy of the middle 80% of its filled states, over all its element's atoms, and its marks are the means around their 10% and 90% points. Its count includes its share of the bonds, so a formally empty shell has one too.", "Energies are from the Fermi level, and states are counted down to −12 eV. A shell may have gaps between its marks, so its centre is a mean and needn't be a level. Weight in a distant band can pull a mark far out, and the centre too.", "Densities of states are of both spins, and are converged to about 5%, except beside narrow peaks and in dips. Those at the Fermi level are averaged over about 0.1 eV, so beside a steep edge they take in its tail.", "The rest of the states lies in shells that aren't named, such as most elements' outer s, or in no orbital, as between the atoms. Most metals' empty p shells aren't projected on, so their neighbours' counts and shares take in part of that weight.", "These states are calculated without spin–orbit coupling, which would split Pt 5d.", "The remaining notes are on the crystal's structure and ground state.", "r²SCAN can give a metal moments that are too large, or that the real one lacks, and can choose the wrong order."], "caution": "The crystal's structure or ground state is in some doubt; see the notes after the results.", "structure": {"cell": {"a": 2.72, "c": 4.159}, "sites": [["Ni", "1a", 0, 0, 0], ["Pt", "1d", "1/3", "2/3", 0.5]], "relaxed_in": "r²SCAN", "starting_structure": "a calculated one from the Open Quantum Materials Database"}, "values": {"filled_shells": {"Ni 3d": {"electrons_per_atom": 8.8, "centre_eV": -2.0, "lower_mark_eV": -4.2, "upper_mark_eV": -0.5}, "Pt 5d": {"electrons_per_atom": 9.0, "centre_eV": -3.95, "lower_mark_eV": -6.3, "upper_mark_eV": -1.0}}, "states_at_the_fermi_level_per_eV_per_atom": 1.1, "mean_states_per_eV_per_atom_in_ranges_from_the_fermi_level": {"−1.5 to 0 eV": 1.69, "−0.3 to 0 eV": 1.21, "0 to 0.3 eV": 1.13, "0 to 1.5 eV": 0.65}, "shares_at_the_fermi_level_percent": {"Ni 3d": 64, "Pt 5d": 29, "the rest": 7}, "states_at_the_fermi_level_per_eV_per_atom_of_its_element": {"Ni 3d": 1.41, "Pt 5d": 0.64}}, "ground_state": {"method": "r²SCAN", "program": "our DFT code", "energy_above_hull_meV_per_atom": 103, "magnetic_order": "ferromagnetic"}, "notes_on_the_results": {"notes": ["Within 1.5 eV of the Fermi level the density of states, per eV and atom and averaged over about 0.1 eV, is highest (2.40) at −1.00 eV. Within 1.5 eV of the Fermi level it is lowest (0.30) at the upper end of that range.", "The remaining notes are on the crystal's structure and ground state.", "The crystal lies 103 meV per atom above another structure of this formula, one from the Materials Project in space group P4/mmm."]}, "run_times": {"this_property": ["Our DFT code, r²SCAN single point with density of states (2 atoms, 2,025 k-points, 12,544-point k-mesh for the density of states, spin-polarised): 44 s on 4 vCPUs (Intel Xeon)."]}}